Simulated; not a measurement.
{"formula": "C11H15N3O4S", "space_group": "P-1", "property": "band gap", "method": {"name": "HSE06, without phonons or spin–orbit coupling, but for the values that name the coupling", "program": "dft", "known_error": ""}, "notes": ["Coordinates of k are in the reciprocal axes of the conventional cell."], "values": {"band_gap_eV": 3.31, "gap_type": "indirect, but nearly direct", "valence_top_at": "zone-boundary point k = (0.5, 0.5, −0.5)", "conduction_bottom_at": "zone-boundary point k = (0.5, −0.5, 0)", "least_direct_gap_eV": 3.33, "least_direct_gap_at": "zone-boundary point k = (0.5, 0.5, −0.5)", "band_gap_with_spin_orbit_eV": 3.31}, "structure": {"cell": {"a": 6.043, "b": 10.142, "c": 11.544, "alpha": 113.57, "beta": 101.02, "gamma": 92.12}, "sites": [["C", "2i", 0.0346, 0.1122, 0.4308], ["C", "2i", 0.0053, 0.6193, 0.1924], ["C", "2i", 0.0984, 0.6375, 0.9252], ["C", "2i", 0.1591, 0.4978, 0.885], ["C", "2i", 0.125, 0.3373, 0.1085], ["C", "2i", 0.1351, 0.9884, 0.6918], ["C", "2i", 0.2266, 0.5928, 0.2269], ["C", "2i", 0.2658, 0.8942, 0.8501], ["C", "2i", 0.2896, 0.4538, 0.1853], ["C", "2i", 0.3746, 0.6751, 0.5839], ["C", "2i", 0.4555, 0.8345, 0.6718], ["H", "2i", -0.0376, 0.7288, 0.2247], ["H", "2i", 0.045, 0.8392, 0.4871], ["H", "2i", 0.0461, 0.0486, 0.7666], ["H", "2i", 0.1178, 0.1994, 0.4155], ["H", "2i", 0.1654, 0.052, 0.4573], ["H", "2i", 0.1362, 0.953, 0.8962], ["H", "2i", 0.1725, 0.2286, 0.0737], ["H", "2i", 0.2273, 0.6612, 0.507], ["H", "2i", 0.2386, 0.0661, 0.6741], ["H", "2i", 0.332, 0.4793, 0.9141], ["H", "2i", 0.3286, 0.6166, 0.6389], ["H", "2i", 0.389, 0.1541, 0.2573], ["H", "2i", 0.4639, 0.4367, 0.2118], ["H", "2i", 0.5115, 0.6259, 0.5389], ["H", "2i", 0.4912, 0.8947, 0.616], ["O", "2i", 0.1993, 0.9076, 0.0895], ["O", "2i", 0.3433, 0.837, 0.3517], ["O", "2i", 0.4032, 0.3109, 0.6651], ["O", "2i", 0.4987, 0.7445, 0.08], ["N", "2i", 0.2893, 0.9078, 0.7443], ["N", "2i", 0.3903, 0.815, 0.8972], ["N", "2i", 0.4013, 0.7149, 0.31], ["S", "2i", 0.3106, 0.7897, 0.0133]], "relaxed_in": "r²SCAN+rVV10", "starting_structure": "a measured one from the Crystallography Open Database"}, "ground_state": {"method": "r²SCAN+rVV10", "program": "dft", "energy_above_hull_meV_per_atom": 306, "band_gap_eV": 2.4, "magnetic_order": "none"}, "notes_on_the_results": {"notes": ["Spin–orbit coupling doesn't change the gap in r²SCAN on this structure, and so is taken not to change HSE06's.", "The remaining notes are on the crystal's structure and ground state.", "Its volume ends 8% smaller than in the measured structure from which it began. The calculation leaves out thermal and zero-point expansion."]}, "run_times": {"this_property": ["HSE06 single point with band energies (68 atoms, 16 k-points, bands at 4 k-points): 90 s on 32 vCPUs (Intel Xeon).", "r²SCAN single point, 2 runs (68 atoms): 8 s (16 k-points) and 31 s (72 k-points) on 16 vCPUs.", "r²SCAN single point with band energies, 2 runs (68 atoms, 16 k-points): 16 s (bands at 14 k-points) and 32 s (bands at 54 k-points) on 16 vCPUs (Intel Xeon).", "r²SCAN+SOC single point with band energies (68 atoms, 16 k-points, with a search for the band edges over many further k-points): 21 s on 16 vCPUs (AMD EPYC).", "Together these used 77 vCPU-minutes.", "Of these, the runs added for a study of the band edges with spin–orbit coupling (methods run: r²SCAN, r²SCAN+SOC) used 29 vCPU-minutes.", "A calculation may also rest on runs that weren't added for it."]}}